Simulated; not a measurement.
{"formula": "Rh2IrZn", "space_group": "Cm", "property": "orbital make-up of the electronic states", "method": {"name": "r²SCAN, with Löwdin's projections of the states", "program": "our DFT code", "known_error": "In our tests on 61 crystals, our DFT code and VASP agreed within 0.05 eV on a centre and 1 point on a share nine times in ten, but another choice of orbitals often changes a share by 10 to 60% of itself, and typically moves a centre by 0.1 eV, or by 0.3 for an early metal's d and 0.7 for a metal's p."}, "notes": ["Our DFT code projects the states on free atoms' orbitals, made orthogonal by Löwdin's method, and our own script averages over energy, so counts and shares are approximate.", "A shell's centre is the mean energy of the middle 80% of its filled states, over all its element's atoms, and its marks are the means around their 10% and 90% points. Its count includes its share of the bonds, so a formally empty shell has one too.", "In our tests against measurement (in arXiv:1505.05245 and arXiv:2007.11150), r²SCAN put the d states of Zn and Cd 1.6 to 3.2 eV too high.", "Energies are from the Fermi level, and states are counted down to −12 eV, or −17 for Zn 3d. A shell may have gaps between its marks, so its centre is a mean and needn't be a level. Weight in a distant band can pull a mark far out, and the centre too.", "Densities of states are of both spins, and are converged to about 5%, except beside narrow peaks and in dips. Those at the Fermi level are averaged over about 0.1 eV, so beside a steep edge they take in its tail.", "The rest of the states lies in shells that aren't named, such as most elements' outer s, or in no orbital, as between the atoms. Most metals' empty p shells aren't projected on, so their neighbours' counts and shares take in part of that weight.", "These states are calculated without spin–orbit coupling, which would split Ir 5d."], "values": {"filled_shells": {"Rh 4d": {"electrons_per_atom": 8.3, "centre_eV": -2.86, "lower_mark_eV": -5.5, "upper_mark_eV": -0.7}, "Ir 5d": {"electrons_per_atom": 7.9, "centre_eV": -3.39, "lower_mark_eV": -6.0, "upper_mark_eV": -0.7}, "Zn 3d": {"electrons_per_atom": 10.0, "centre_eV": -7.25, "lower_mark_eV": -7.6, "upper_mark_eV": -6.2}}, "states_at_the_fermi_level_per_eV_per_atom": 0.97, "mean_states_per_eV_per_atom_in_ranges_from_the_fermi_level": {"−1.5 to 0 eV": 1.11, "−0.3 to 0 eV": 0.86, "0 to 0.3 eV": 0.87, "0 to 1.5 eV": 0.68}, "shares_at_the_fermi_level_percent": {"Rh 4d": 60, "Ir 5d": 31, "Zn 3d": 1, "the rest": 8}, "states_at_the_fermi_level_per_eV_per_atom_of_its_element": {"Rh 4d": 1.16, "Ir 5d": 1.22, "Zn 3d": 0.03}}, "structure": {"cell": {"a": 8.889, "b": 2.715, "c": 4.64, "beta": 100.33}, "sites": [["Rh", "2a", 0, 0, 0], ["Rh", "2a", 0.25, 0, 0.7297], ["Ir", "2a", 0.5039, 0, 0.5053], ["Zn", "2a", 0.7516, 0, 0.2317]], "relaxed_in": "r²SCAN", "starting_structure": "a calculated one from the Alexandria database"}, "ground_state": {"method": "r²SCAN", "program": "our DFT code", "energy_above_hull_meV_per_atom": 66, "magnetic_order": "none"}, "notes_on_the_results": {"notes": ["Within 1.5 eV of the Fermi level the density of states, per eV and atom and averaged over about 0.1 eV, is highest (1.37) at −0.80 eV. Within 1.5 eV of the Fermi level it is lowest (0.39) at the upper end of that range."]}, "run_times": {"this_property": ["Our DFT code, r²SCAN single point with density of states (4 atoms, 1,568 k-points, 9,375-point k-mesh for the density of states): 73 s on 16 vCPUs (Intel Xeon)."]}}